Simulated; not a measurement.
{"material": "I4/mcm Ni₂B(101) on Pbam Ru₅Si₃(010)", "family": "joints between two conductors", "design": {"substrate": "Ru5Si3", "film": "Ni2B", "fit": 1}, "method": "One abrupt interface between two stoichiometric slabs in vacuum, at 0 K, with the film strained to the substrate. Indices are on the axes of each space group's standard setting. Each crystal was relaxed beforehand in r²SCAN+rVV10 in VASP. The learned potential PET-MAD ranked its faces and endings, and with D3 chose the arrangement, and but for magnetic metals and some other magnets set the film's thinning and inner displacements and each slab's far face, which DFT holds as they are. r²SCAN+rVV10 in our DFT code (PAW, 480 eV, dipole correction) relaxed up to 6 Å on each side of the interface, and the same atoms of each slab alone, for up to three pairs of endings. The values are those of the pair with the highest work of separation less the cost of its two cuts, which is the potential's less what the bare slabs gain in DFT.", "check_against_measurements": {"summary": "The works were compared with published values for 30 pairs. The 6 pairs of solid elements, whose values rest on estimated surface energies, were 0.27 J/m² off (root mean square), but the 24 of a metal on a carbide, nitride or boride, mostly measured as liquid drops and then raised by 28% (the median by which the solid metals' calculated surface energies exceed their liquids' measured surface tensions), were 1.3 J/m² too high on average, and their differences hardly beat predicting none (1.15 against 1.26 J/m²). The work functions of 41 faces, nearly all of elements, were 0.31 eV off, and 0.11 eV too low on average. Works between other compounds, and the distance, are unchecked. About a fifth of the library was added after this comparison: most of its magnets, ordered alloys and semimetals, every crystal of over 24 atoms, and those with Pr, Nd or a noble gas.", "properties": {"work of separation": {"bar": "missed, with an error in a change of 1.18 J/m², against a bar of 0.45 and 1.44 for predicting no change", "least_change_taken_as_resolved": "1.45 J/m²"}, "contact potential": {"bar": "missed, with an error in a change of 0.41 eV, against a bar of 0.30 and 0.82 for predicting no change", "least_change_taken_as_resolved": "0.45 eV"}}}, "warnings": ["Nothing tests how far the two crystals would react in time, or whether this interface could be grown. Other faces, endings or oxygen contents can give very different values."], "substrate": {"formula": "Ru5Si3", "space_group": "Pbam", "lattice_lengths_A": [5.232, 9.775, 4.016], "face": "(010)", "cells_in_the_ending": 1, "outer_planes_before_relaxing": "RuSi, Ru at 1.2 Å, Ru at 1.6 Å, RuSi at 2.6 Å", "on_the_relaxed_bare_face": "each element's outermost atom lies at a depth of 0.0 Å for Ru and 0.1 Å for Si", "bare_work_function_eV": 4.7}, "film": {"formula": "Ni2B", "space_group": "I4/mcm", "lattice_lengths_A": [4.922, 4.922, 4.195], "face": "(101)", "cells_in_the_ending": 1, "outer_planes_before_relaxing": "NiB, Ni at 0.5 Å, NiB at 1.7 Å, Ni at 2.1 Å", "on_the_relaxed_bare_face": "each element's outermost atom lies at a depth of 0.0 Å for Ni and 0.3 Å for B", "note": "The lattice lengths are the unstrained crystal's, and the bare levels the strained film's.", "bare_work_function_eV": 4.99}, "fit": "4 cells of Ni₂B(101) on 3 of Ru₅Si₃(010), with [1-1-1] along [001], in 63.0 Å² and 156 atoms; the film is strained by +0.6% and −1.6% in the plane and +0.7% along its normal", "values": {"work_of_separation_J_per_m2": 4.17, "shortest_distance_across_A": 2.03, "contact_potential_eV": 0.3}, "standard_errors": {"work_of_separation_J_per_m2": 0.04, "contact_potential_eV": 0.06, "shortest_distance_across_A": 0.03}, "definitions": {"work_of_separation_J_per_m2": "The energy to part the interface into two relaxed slabs, with the film still strained.", "shortest_distance_across_A": "The shortest distance between an atom of the substrate and one of the film.", "contact_potential_eV": "The film's work function less the substrate's, on the bare faces that join.", "standard_errors": "Rough allowances for tied endings, a field in a slab, charge in r²SCAN's bands or a semimetal's gap on the k-mesh. They aren't statistical, and leave out the method's own error."}, "search": ["the learned potential PET-MAD, with D3's dispersion, relaxed 48 placings of 3 pairs of endings, and has a work of separation of 4.40 J/m² for this one", "Ru₅Si₃ ends, before relaxing and in one cell of its face, in RuSi, Ru at 1.2 Å, Ru at 1.6 Å, RuSi at 2.6 Å", "Ni₂B ends, before relaxing and in one cell of its face, in NiB, Ni at 0.5 Å, NiB at 1.7 Å, Ni at 2.1 Å"], "other_endings": ["in the same DFT with Ru₅Si₃ ending in RuSi, RuSi at 1.2 Å, Ru at 2.2 Å, Ru at 2.7 Å, which ranks 0.11 J/m² behind: contact potential +0.41 eV and work of separation 4.09 J/m², with a bare work function of 4.59 eV for Ru₅Si₃ and B–Ru nearest across (its joined cell's furthest atom, of B, moved 1.00 Å)", "in the same DFT with Ru₅Si₃ ending in RuSi, RuSi at 1.3 Å, RuSi at 2.5 Å, which ranks 0.50 J/m² behind: contact potential +0.17 eV and work of separation 3.94 J/m², with a bare work function of 4.82 eV for Ru₅Si₃ and B–Ru nearest across (its joined cell's furthest atom, of Si, moved 0.69 Å)", "another pair of endings ties with the first, in this ranking or in the potential's alone, so its values could have come first"], "bonding": "shortest distance across 2.03 Å (B–Ru, the film's atom first); contacts within 1.17 times their covalent radii and 0.7 Å of both atoms' shortest: B–Ru 6.3 per nm² at 2.03–2.23 Å, Ni–Si 9.5 per nm² at 2.17–2.66 Å, Ni–Ru 25.4 per nm² at 2.38–3.01 Å", "structure": {"cell_A": [[4.016, 0.0, 0.0], [0.0, 15.695, 0.0], [0.0, 0.0, 38.4]], "symbols": "Ru Si Ru Si Ru Ru Si Ru Ru Si Ru Si Ru Ru Si Ru Ru Si Ru Si Ru Ru Si Ru Ru Si Ru Si Ru Ru Si Ru Ru Si Ru Si Ru Ru Si Ru Ru Si Ru Si Ru Ru Si Ru Ru Si Ru Si Ru Ru Si Ru Ru Si Ru Si Ru Ru Si Ru Ru Si Ru Si Ru Ru Si Ru Ni B Ni Ni B Ni Ni B Ni Ni B Ni Ni B Ni Ni B Ni Ni B Ni Ni B Ni Ni B Ni Ni B Ni Ni B Ni Ni B Ni Ni B Ni Ni B Ni Ni B Ni Ni B Ni Ni B Ni Ni B Ni Ni B Ni Ni B Ni Ni B Ni Ni B Ni Ni B Ni Ni B Ni Ni B Ni Ni B Ni Ni B Ni Ni B Ni", "substrate_atoms": 72, "positions_from_the_learned_potential_A": [[0.0, 2.48, 6.91], [0.0, 15.66, 6.83], [2.01, 4.42, 7.75], [2.01, 2.0, 8.17], [0.0, 0.78, 9.05], [4.01, 3.41, 9.45], [2.01, 4.58, 10.24], [2.01, 1.75, 10.6], [4.01, 15.68, 11.66], [0.0, 2.62, 11.67], [2.01, 3.48, 12.72], [2.01, 0.68, 12.99], [0.0, 1.79, 13.87], [0.0, 4.41, 14.32], [2.0, 3.21, 15.11], [2.02, 0.8, 15.45], [3.99, 2.6, 16.5], [0.05, 15.65, 16.51], [1.93, 4.34, 17.43], [2.02, 1.86, 17.66], [0.04, 0.83, 18.7], [3.84, 3.41, 19.12], [1.72, 4.53, 19.75], [1.95, 2.07, 20.13], [0.0, 7.71, 6.91], [0.0, 5.19, 6.83], [2.01, 9.65, 7.75], [2.01, 7.24, 8.17], [0.0, 6.01, 9.05], [4.01, 8.64, 9.45], [2.01, 9.81, 10.24], [2.01, 6.98, 10.6], [4.01, 5.22, 11.66], [0.0, 7.85, 11.67], [2.01, 8.71, 12.72], [2.01, 5.91, 12.99], [0.0, 7.02, 13.87], [0.0, 9.64, 14.32], [1.99, 8.58, 15.2], [1.99, 6.17, 15.42], [4.0, 7.84, 16.54], [3.96, 5.31, 16.5], [2.03, 9.52, 17.74], [1.92, 7.14, 17.82], [3.85, 6.04, 18.78], [3.95, 8.67, 19.71], [2.02, 10.34, 19.93], [1.82, 6.82, 20.27], [0.0, 12.95, 6.91], [0.0, 10.43, 6.83], [2.01, 14.88, 7.75], [2.01, 12.47, 8.17], [0.0, 11.24, 9.05], [4.01, 13.87, 9.45], [2.01, 15.04, 10.24], [2.01, 12.21, 10.6], [4.01, 10.45, 11.66], [0.0, 13.08, 11.67], [2.01, 13.95, 12.72], [2.01, 11.14, 12.99], [0.0, 12.25, 13.87], [0.0, 14.87, 14.32], [2.02, 13.67, 15.13], [2.03, 11.24, 15.49], [0.05, 13.06, 16.56], [0.02, 10.38, 16.62], [2.1, 14.72, 17.59], [2.05, 12.23, 17.67], [0.09, 11.29, 18.84], [0.21, 13.99, 19.27], [2.13, 15.42, 19.86], [2.28, 12.8, 20.04], [3.1, 13.86, 31.57], [3.06, 0.27, 31.33], [1.08, 15.51, 31.17], [0.0, 1.63, 30.09], [2.0, 1.09, 29.83], [3.0, 14.98, 29.51], [0.96, 15.54, 28.44], [1.95, 13.71, 28.2], [2.95, 1.43, 27.94], [2.9, 15.05, 26.85], [0.89, 14.54, 26.59], [0.88, 0.94, 26.33], [2.87, 1.53, 25.21], [3.84, 15.38, 25.01], [1.83, 14.88, 24.74], [0.77, 1.01, 23.64], [2.8, 0.49, 23.32], [3.77, 14.38, 23.18], [1.75, 14.85, 22.0], [1.79, 1.23, 21.95], [3.82, 0.69, 21.4], [0.08, 9.93, 31.57], [0.05, 12.04, 31.33], [2.08, 11.58, 31.17], [1.01, 13.4, 30.09], [3.0, 12.86, 29.83], [4.0, 11.05, 29.51], [1.97, 11.62, 28.44], [2.95, 9.79, 28.2], [3.96, 13.2, 27.94], [3.91, 11.12, 26.85], [1.89, 10.61, 26.59], [1.88, 12.71, 26.33], [3.84, 13.29, 25.29], [0.8, 11.43, 25.03], [2.8, 10.93, 24.75], [1.67, 12.78, 23.73], [3.69, 12.27, 23.44], [0.69, 10.46, 23.16], [2.65, 11.03, 22.04], [2.64, 13.06, 22.06], [0.46, 12.52, 21.55], [1.09, 6.01, 31.57], [1.05, 8.11, 31.33], [3.09, 7.66, 31.17], [2.01, 9.48, 30.09], [4.0, 8.94, 29.83], [0.99, 7.13, 29.51], [2.97, 7.7, 28.44], [3.96, 5.86, 28.2], [0.94, 9.28, 27.94], [0.9, 7.2, 26.85], [2.9, 6.69, 26.59], [2.88, 8.78, 26.33], [0.85, 9.34, 25.26], [1.86, 7.53, 24.99], [3.87, 7.03, 24.72], [2.8, 8.87, 23.65], [0.77, 8.37, 23.37], [1.89, 6.59, 23.1], [3.87, 7.18, 21.9], [3.74, 9.27, 21.77], [1.73, 8.82, 21.57], [2.09, 2.09, 31.57], [2.06, 4.19, 31.33], [0.08, 3.73, 31.17], [3.02, 5.55, 30.09], [0.99, 5.01, 29.83], [2.0, 3.21, 29.51], [3.97, 3.77, 28.44], [0.95, 1.94, 28.2], [1.95, 5.36, 27.94], [1.9, 3.28, 26.85], [3.9, 2.76, 26.59], [3.89, 4.86, 26.33], [1.88, 5.44, 25.21], [2.88, 3.62, 24.93], [0.88, 3.1, 24.7], [3.91, 4.97, 23.64], [1.9, 4.45, 23.31], [2.87, 2.6, 23.04], [0.86, 3.36, 21.92], [0.95, 5.4, 21.77], [3.0, 4.79, 21.48]], "relaxed_positions_A": [[0.0, 2.48, 6.91], [0.0, 15.66, 6.83], [2.01, 4.42, 7.75], [2.01, 2.0, 8.17], [0.0, 0.78, 9.05], [4.01, 3.41, 9.45], [2.01, 4.58, 10.24], [2.01, 1.75, 10.6], [4.01, 15.68, 11.66], [0.0, 2.62, 11.67], [2.01, 3.48, 12.72], [2.01, 0.68, 12.99], [0.0, 1.79, 13.87], [0.0, 4.41, 14.32], [2.0, 3.2, 15.1], [2.02, 0.81, 15.45], [3.99, 2.59, 16.54], [0.04, 15.67, 16.53], [1.94, 4.33, 17.46], [2.01, 1.82, 17.68], [0.03, 0.83, 18.75], [3.86, 3.44, 19.16], [1.74, 4.58, 19.79], [1.96, 2.11, 20.16], [0.0, 7.71, 6.91], [0.0, 5.19, 6.83], [2.01, 9.65, 7.75], [2.01, 7.24, 8.17], [0.0, 6.01, 9.05], [4.01, 8.64, 9.45], [2.01, 9.81, 10.24], [2.01, 6.98, 10.6], [4.01, 5.22, 11.66], [0.0, 7.85, 11.67], [2.01, 8.71, 12.72], [2.01, 5.91, 12.99], [0.0, 7.02, 13.87], [0.0, 9.64, 14.32], [2.0, 8.54, 15.17], [1.99, 6.13, 15.43], [4.0, 7.83, 16.52], [3.97, 5.29, 16.52], [2.03, 9.51, 17.75], [1.93, 7.11, 17.81], [3.89, 6.08, 18.77], [3.92, 8.68, 19.82], [1.99, 10.36, 19.94], [1.83, 6.84, 20.35], [0.0, 12.95, 6.91], [0.0, 10.43, 6.83], [2.01, 14.88, 7.75], [2.01, 12.47, 8.17], [0.0, 11.24, 9.05], [4.01, 13.87, 9.45], [2.01, 15.04, 10.24], [2.01, 12.21, 10.6], [4.01, 10.45, 11.66], [0.0, 13.08, 11.67], [2.01, 13.95, 12.72], [2.01, 11.14, 12.99], [0.0, 12.25, 13.87], [0.0, 14.87, 14.32], [2.02, 13.65, 15.12], [2.02, 11.22, 15.51], [0.04, 13.07, 16.57], [0.02, 10.36, 16.62], [2.09, 14.76, 17.59], [2.03, 12.26, 17.69], [0.06, 11.28, 18.81], [0.19, 13.97, 19.25], [2.1, 15.43, 19.89], [2.27, 12.79, 20.09], [3.1, 13.91, 31.64], [3.06, 0.31, 31.4], [1.08, 15.55, 31.24], [0.01, 1.68, 30.16], [2.0, 1.14, 29.9], [3.0, 15.02, 29.58], [0.97, 15.59, 28.51], [1.95, 13.76, 28.27], [2.96, 1.48, 28.01], [2.91, 15.09, 26.92], [0.89, 14.58, 26.66], [0.88, 0.99, 26.4], [2.87, 1.58, 25.28], [3.84, 15.43, 25.08], [1.83, 14.93, 24.8], [0.77, 1.05, 23.69], [2.79, 0.54, 23.38], [3.76, 14.44, 23.25], [1.74, 14.9, 22.05], [1.79, 1.3, 22.01], [3.81, 0.73, 21.46], [0.09, 9.98, 31.64], [0.05, 12.08, 31.4], [2.09, 11.63, 31.24], [1.01, 13.45, 30.16], [3.0, 12.91, 29.9], [4.01, 11.1, 29.58], [1.97, 11.67, 28.51], [2.96, 9.83, 28.27], [3.96, 13.25, 28.01], [3.91, 11.17, 26.92], [1.9, 10.66, 26.66], [1.88, 12.76, 26.4], [3.85, 13.33, 25.35], [0.81, 11.47, 25.1], [2.82, 10.98, 24.81], [1.69, 12.82, 23.81], [3.7, 12.31, 23.5], [0.73, 10.52, 23.22], [2.71, 11.08, 22.04], [2.63, 13.11, 22.12], [0.48, 12.68, 21.65], [1.09, 6.06, 31.64], [1.06, 8.16, 31.4], [3.09, 7.71, 31.24], [2.02, 9.52, 30.16], [4.01, 8.98, 29.9], [1.0, 7.18, 29.58], [2.97, 7.74, 28.51], [3.96, 5.91, 28.27], [0.95, 9.33, 28.01], [0.9, 7.25, 26.92], [2.9, 6.74, 26.66], [2.89, 8.83, 26.4], [0.85, 9.38, 25.32], [1.87, 7.57, 25.06], [3.88, 7.06, 24.78], [2.81, 8.91, 23.72], [0.79, 8.41, 23.44], [1.88, 6.64, 23.16], [3.87, 7.18, 21.98], [3.78, 9.27, 21.89], [1.76, 8.88, 21.62], [2.1, 2.13, 31.64], [2.06, 4.24, 31.4], [0.08, 3.78, 31.24], [3.02, 5.6, 30.16], [1.0, 5.06, 29.9], [2.0, 3.25, 29.58], [3.98, 3.82, 28.51], [0.95, 1.99, 28.27], [1.95, 5.4, 28.01], [1.9, 3.32, 26.92], [3.9, 2.81, 26.66], [3.89, 4.91, 26.4], [1.88, 5.48, 25.28], [2.89, 3.66, 25.01], [0.88, 3.14, 24.77], [3.9, 5.0, 23.7], [1.89, 4.5, 23.38], [2.88, 2.66, 23.1], [0.87, 3.36, 21.99], [0.96, 5.42, 21.83], [2.99, 4.79, 21.55]], "largest_force_eV_per_A": 0.031}, "run_times": ["structure search with the learned potential PET-MAD and D3 (156 atoms): 299 s on 16 vCPUs (AMD EPYC).", "r²SCAN+rVV10 relaxation of a slab in our DFT code, 7 runs (72 to 156 atoms): 109 to 550 s each on 16 vCPUs (AMD EPYC).", "r²SCAN+rVV10 single point of a slab in our DFT code, 7 runs (72 to 156 atoms): 58 to 391 s each on 16 vCPUs (AMD EPYC, Intel Xeon)."]}